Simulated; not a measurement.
{"formula": "Yb2BeSi3", "space_group": "Fmmm", "property": "plasma frequency and Fermi velocity", "method": {"name": "r²SCAN", "program": "The DFT code and BoltzTraP2 26.3.1", "known_error": "In our tests on 28 metals, its plasma frequencies missed the measured ones by 13% in the median and were mostly too high, most of all in the magnets Fe and FeSn, at 1.7 and 2.6 times the measured."}, "notes": ["BoltzTraP2 interpolated the bands from 450 irreducible k-points. The sums over the Fermi surface are at 300 K, without spin–orbit coupling. The plasma frequency is Drude's, unscreened. All electrons are taken to have one mean free path λ, which isn't calculated. Correlations that make electrons heavier are left out.", "The remaining notes are on the crystal's structure and ground state.", "r²SCAN binds trivalent Yb too weakly, by about 0.6 eV for each Yb atom beyond its usual error, and divalent YbCl₂ by 0.4, in our tests against measurement. It also puts Yb's filled 4f levels too high, which narrows the gap of a compound of divalent Yb or closes it."], "caution": "The crystal's structure or ground state is in some doubt; see the notes after the results.", "structure": {"cell": {"a": 7.81, "b": 8.162, "c": 13.53}, "sites": [["Yb", "8f", 0.25, 0.25, 0.25], ["Yb", "8h", 0, 0.2439, 0], ["Be", "8i", 0, 0, 0.3333], ["Si", "8i", 0, 0, 0.1721], ["Si", "16n", 0.2396, 0, 0.4139]], "relaxed_in": "r²SCAN", "starting_structure": "a guess, made by putting other elements into another crystal's structure, and relaxing or resizing it with learned potentials"}, "values": {"plasma_frequency_eV": 3.39, "rms_fermi_velocity_1e5_m_per_s": 3.9, "resistivity_times_mean_free_path_1e-16_ohm_m2": 17.6, "lowest_plasma_frequency_eV": 2.96, "highest_plasma_frequency_eV": 3.69, "resistivity_times_mean_free_path_along_best_axis_1e-16_ohm_m2": 14.9, "resistivity_times_mean_free_path_along_worst_axis_1e-16_ohm_m2": 23.3}, "ground_state": {"method": "r²SCAN", "program": "dft", "energy_above_hull_meV_per_atom": 0, "magnetic_order": "none"}, "notes_on_the_results": {"notes": ["The plasma frequency is 3.69 eV along a, 3.47 along c and 2.96 along b, with a root mean square of 3.39. On their own k-mesh, these sums have 0.52 states per eV and atom at the Fermi level.", "The resistivity times λ is 14.9 × 10⁻¹⁶ Ω m² along a, 16.6 along c and 23.3 along b, with a harmonic mean of 17.6.", "The remaining notes are on the crystal's structure and ground state.", "Spin–orbit coupling takes the ground state's density of states at the Fermi level from 0.53 to 1.55 per eV per atom. So large a change may come from a sharp peak, and is then unreliable."]}, "run_times": {"this_property": ["r²SCAN single point with band energies, 5 runs (12 atoms, 200 k-points): from 13 s (bands at 71 k-points) to 23 s (bands at 175 k-points) on 16 vCPUs (Intel Xeon), summing to 93 s.", "BoltzTraP2, band interpolation and Boltzmann transport, 3 runs (12 atoms): from 10 s (30 bands, 71 irreducible k-points) to 13 s (31 bands, 450 irreducible k-points) on 4 vCPUs (AMD EPYC), summing to 34 s.", "Together these used 27 vCPU-minutes."]}}